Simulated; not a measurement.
{"formula": "K2AcNpSe4", "space_group": "P2/m", "property": "relaxed structure and formation energy", "method": {"name": "r²SCAN+rVV10", "program": "dft", "known_error": "On compounds of Pa to Cm in our tests, with or without rVV10, it missed over 50 measured formation enthalpies by 0.07 to 0.08 eV per atom and 147 volumes by 2.2% on average."}, "notes": ["A learned potential took the relaxation's first steps, and DFT finished it. No distortion of lower symmetry was looked for, except any that an order of spins or orbitals brings, so the crystal may be unstable against one.", "The values with spin–orbit coupling rest on a further run, with no atom moved and the spins started along c. All the others leave it out. With Pa to Cm we haven't tested the coupling's effect on the formation energy against measurement, and it can differ much between functionals and between programs.", "The hull is built from a list of measured and predicted phases of these elements, in the same method. Most of those were relaxed by a learned potential and then loosely by DFT, which in a few left the potential's cell as it was.", "In our tests the cohesive energies of Th to Cm missed by up to 1 eV per atom.", "A label such as K1 counts that element's sites, in the structure's order.", "The formation energy is relative to bcc K, fcc Ac, α-Np and trigonal Se.", "Our list of phases has no other structure of this formula, so none was compared.", "A partly filled 5f shell has several states in r²SCAN, and a calculation can end in one that is up to 0.1 eV per atom above the lowest, with another gap and another ranking of the magnetic orders.", "The moments on neptunium are the spins alone, without the orbital moment, which opposes the spin and is usually as large or larger. The real moments on neptunium, and their order, may be quite different, or they may vanish.", "Actinium and neptunium have no stable isotopes, so this crystal is radioactive.", "With spin–orbit coupling a gap in r²SCAN+rVV10 is usually too narrow, so it needn't be nearer the real one than the gap without.", "r²SCAN+rVV10 can choose the wrong magnetic order, or give one to a crystal that really has none."], "caution": "Some of these results are doubtful; see the notes after them.", "structure": {"cell": {"a": 7.687, "b": 4.434, "c": 7.969, "beta": 108.7}, "sites": [["K", "1a", 0, 0, 0], ["K", "1e", 0.5, 0.5, 0], ["Ac", "1f", 0, 0.5, 0.5], ["Np", "1g", 0.5, 0, 0.5], ["Se", "2m", 0.2515, 0, 0.7202], ["Se", "2n", 0.273, 0.5, 0.2866]], "relaxed_in": "r²SCAN+rVV10", "before_relaxation": {"source": "a calculated one from the Alexandria database", "space_group": "P2/m", "cell": {"a": 7.715, "b": 4.436, "c": 8.11, "beta": 108.5}, "sites": [["K", "1a", 0, 0, 0], ["K", "1e", 0.5, 0.5, 0], ["Ac", "1f", 0, 0.5, 0.5], ["Np", "1g", 0.5, 0, 0.5], ["Se", "2m", 0.2518, 0, 0.7164], ["Se", "2n", 0.2778, 0.5, 0.293]]}}, "values": {"formation_energy_eV_per_atom": -1.942, "energy_above_hull_meV_per_atom": 9, "cohesive_energy_eV_per_atom": 4.62, "band_gap_eV": 1.13, "gap_is_direct": false, "least_direct_gap_eV": 1.14, "density_g_per_cm3": 5.54, "volume_Å3_per_atom": 32.16, "magnetic_order": "antiferromagnetic", "kind_of_order_is_decided_in_this_method": false, "net_moment_μB_per_formula_unit": 0.0, "formation_energy_with_spin_orbit_eV_per_atom": -1.914, "band_gap_with_spin_orbit_eV": 1.03, "dimensions_of_bonding": 3, "is_polar": false, "nearest_neighbours_Å": {"Np–Se": 2.98, "Ac–Se": 3.09, "K–Se": 3.29}, "neighbours": {"K1": "6 Se at 3.39 Å [KSe₆ octahedron, angles 82 to 98°]", "K2": "6 Se at 3.29 Å [KSe₆ octahedron, angles 81 to 99°]", "Ac": "6 Se (4 at 3.09 and 2 at 3.10 Å) [AcSe₆ octahedron, angles 84 to 96°]", "Np": "6 Se (2 at 2.98 and 4 at 2.99 Å) [NpSe₆ octahedron, angles 84 to 96°]", "Se1": "1 Np at 2.98 Å, 2 Ac at 3.09 Å and 3 K (2 at 3.29 and 1 at 3.39 Å)", "Se2": "2 Np at 2.99 Å, 1 Ac at 3.10 Å and 3 K (1 at 3.29 and 2 at 3.39 Å)"}, "lowest_mixture_of_other_formulas": [{"formula": "KAcSe2", "space_group": "R-3m", "share_of_atoms": 0.5, "formation_energy_eV_per_atom": -2.096, "structure_is_by_analogy": true}, {"formula": "KNpSe2", "space_group": "R-3m", "share_of_atoms": 0.5, "formation_energy_eV_per_atom": -1.807, "structure_is_from": "Alexandria"}], "energy_above_that_mixture_meV_per_atom": 9}, "notes_on_the_results": {"notes": ["Through its 6 Se, Ac shares edges with 2 Ac and 4 Np. Through its 6 Se, Np shares edges with 4 Ac and 2 Np. That count leaves out K.", "The magnetic order is undecided, since the lowest states are too close to rank with confidence.", "The gap depends on the order: in r²SCAN+rVV10 and on the same k-points, another state, with a net moment of 4.0 μB per formula unit, has a gap that is 0.16 eV narrower.", "Its gap is called direct or indirect in the zone of the magnetic cell, which is twice as large as the crystal's primitive cell and folds its bands. r²SCAN puts the filled 5f levels of neptunium too high and the empty ones too low, so the real gap may be much wider than r²SCAN's."]}, "run_times": {"relaxation_and_ground_state": ["The learned potential PET-OMat, first guess at the structure, which DFT may not use (8 atoms): 9 s on 4 vCPUs (Intel Xeon).", "r²SCAN+rVV10 single point, 6 runs (8 atoms, spin-polarised): from 66 s (54 k-points, light settings) to 2.1 min (36 k-points) on 4 vCPUs (Intel Xeon), summing to 8.9 min.", "r²SCAN+rVV10 single point, 11 runs (spin-polarised): from 18 s (16 atoms, 24 k-points, light settings) to 1.9 min (16 atoms, 80 k-points) on 16 vCPUs, summing to 10 min.", "r²SCAN+rVV10 relaxation, 2 runs (spin-polarised): 2.6 min (16 atoms, 18 k-points, 2 steps) and 3.9 min (8 atoms, 80 k-points, 6 steps) on 16 vCPUs.", "r²SCAN+rVV10 single point with band energies, 4 runs (16 atoms, spin-polarised): from 72 s (12 k-points, bands at 12 k-points) to 1.9 min (80 k-points, bands at 21 k-points) on 16 vCPUs (Intel Xeon), summing to 6.3 min.", "r²SCAN+rVV10+SOC single point with band energies, 2 runs (16 atoms, 12 k-points): 8.2 min (bands at 12 k-points) and 53 min (with a search for the band edges over many further k-points) on 16 vCPUs.", "Together these used 23 vCPU-hours."]}}